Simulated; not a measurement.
{"fragment": "H", "formula": "H", "covered_by": "Si*, 21 in the cell, or 13.7 a nm²", "face": "NbSi₂(10-12)", "about": "Part of a network of reactions for the thermal atomic layer deposition of NbSi2 on itself. The slab was cut from the crystal at rev-vdW-DF2's lattice (a = 4.810, c = 6.607 Å), and is 7.6 Å thick, with its lowest 52% of atoms held and Si outermost. In rev-vdW-DF2 it had the lowest surface energy, by only 1 to 3%, of 24 endings of 6 low-index faces that aren't polar, each in its smallest cell, at chemical potentials midway between those of the film's equilibria with its two neighbouring solids. In rev-vdW-DF2's tests of this slab with Cl, CO and an adatom, a finer k-mesh than the energies' moved an energy of adsorption by up to 0.006 eV (0.5%), a wider cell (where the site was the same) by 0.01 eV (1.0%), and more held layers by 0.03 eV (2.5%), where the percentages are of those energies' mean size.", "method": "Plane-wave PAW DFT in our DFT code. rev-vdW-DF2 made the structures and vibrations, from starts that learned potentials proposed, and r²SCAN+rVV10, optB88-vdW and RPBE are single points on those structures. optB88-vdW is close kin to rev-vdW-DF2, so their agreement shows little. RPBE has no dispersion, so it binds large fragments too weakly, to the slab and to each other. A star marks what is adsorbed. Energies are electronic, with no zero-point energy unless they say so. PET-MAD ran with D3 dispersion. The slab is Nb27Si60, with its lowest 45 atoms held, in a cell of 1.53 nm² by 25 Å, with a dipole correction. Its k-mesh is 2×2 shifted for structures and 3×3 shifted for energies, which are extrapolated from a Gaussian smearing of 0.2 eV. Each energy had a search for lower electronic states. rev-vdW-DF2's also tested for a magnet, and the other methods have spin only where it found one. In a bond or a structure the slab's atoms are marked (s) and the layer's (l), and z is from the slab's highest atom under the layer alone. Atoms count as bonded within 1.22 times the sum of their covalent radii plus 0.1 Å, and hollows of different stacking aren't told apart. Wavenumbers are with the slab held still, so by the reduced mass the stretch of a bond to one of its atoms is too low, by up to about half where that atom is much the lighter. The layer is held still too, so the stretch of a heavy atom's bond to one of its light atoms can be several times too low. The layer serves as the surface. Its atoms stay near their places in the lowest arrangement found in which all touch the slab, and none of the slab's moves by over about 1.8 Å. Each energy is taken against that layer alone. Whatever the equation names is added to the whole layer. Whether such a layer would form, or last at a process's temperature, isn't tested here.", "the_layer_alone_in_rev-vdW-DF2": {"copies_by_their_bonds": {"Si to 1 Nb and 1 Si": 9, "Si to 1 Si": 4, "Si to 2 Nb and 2 Si": 2, "Si to 1 Nb and 3 Si": 2, "Si to 1 Nb and 2 Si": 2, "Si to 2 Nb and 1 Si": 1, "Si to 2 Si": 1}, "contacts_of_bonding_length_between_copies": {"Si–Si": 29}}, "known_errors": ["Against 9 binding energies of H, O and small molecules on Ru, Rh and Ir, derived from measurements, the mean absolute error was 0.33 eV (29% of the mean size) in rev-vdW-DF2, 0.49 (43%) in r²SCAN+rVV10, 0.33 (29%) in optB88-vdW and 0.29 (25%) in RPBE. In rev-vdW-DF2, all of them were too strong. RPBE's error is mostly that of NH₃ and two alkanes, which it binds too weakly or not at all. In rev-vdW-DF2, 7 differences between them of over 0.2 eV (0.61 on average) were 25% off, and 100% had the right sign. So rev-vdW-DF2 missed our pass mark (0.2 eV and 25%, with differences under 50% off and 85% right in sign). Trends between faces are barely tested. No measured case had a halogen, a precursor or a large ligand, or was on Mo or a compound.", "That check is of clean faces. Among spectators only two values were checked, water's binding among O on Ru and CO's barrier to burning among O on Rh (with 0.44 of a layer, against the measured 0.5), and the mean absolute error was 0.18 eV (20% of the mean size) in rev-vdW-DF2, 0.33 (37%) in r²SCAN+rVV10, 0.18 (21%) in optB88-vdW and 0.27 (30%) in RPBE. These are too few for a pass.", "A lower arrangement may exist. A fragment that is no step's reactant has seldom had such a start.", "Of 161 random states and tops on covered faces, a search twice as long from another seed found one lower by over 0.1 eV for 29 (18%), by 1.12 eV at most, and only a higher one for 25. It found one for 1 of the 2 that had none.", "In 14 random cases with no spin in the narrower cells, VASP's r²SCAN+rVV10 gave the saddles' heights over their two ends within 0.008 eV of this program's on average (1.0% of their mean size), and 0.04 eV at worst."], "search": "The learned potential PET-MAD relaxed 32 starts. Another learned potential relaxed the lowest again, with more starts. DFT relaxed 4 of the proposed structures.", "reaction": "0.5 H2(g) → H*", "its_energy_eV": {"covered": {"rev-vdW-DF2": -0.43, "r²SCAN+rVV10": -0.55, "optB88-vdW": -0.49, "RPBE": -0.35, "range": "0.20 eV, 44% of their mean size (0.12 eV without RPBE)", "signs": "agree"}, "clean": {"rev-vdW-DF2": -0.45, "r²SCAN+rVV10": -0.54, "optB88-vdW": -0.42, "RPBE": -0.32}}, "rise_from_the_clean_face_eV": {"rev-vdW-DF2": 0.02, "r²SCAN+rVV10": -0.01, "optB88-vdW": -0.07, "RPBE": -0.03, "range": "0.09 eV, of values near zero (0.09 eV without RPBE)", "signs": "too near zero to tell"}, "in_rev-vdW-DF2": {"bonded": "H to 1 Si", "bonded_on_the_clean_face": "H to 1 Nb and 1 Si", "bonds_to_the_slab_Å": {"H1–Si(l)": [1.51]}, "bader_charge_e": -0.61, "work_function_eV": {"the_layer_alone": 4.68, "with_it": 4.59}, "wavenumbers_cm-1": "541 572 2030", "structure_Å": "H1 0.00 0.00 3.72; Si(l) -0.67 0.01 2.37"}, "run_times": ["a search for a fragment's layers with the learned potential PET-MAD (120 atoms): 4,608 s on 16 vCPUs (AMD EPYC).", "anneals by molecular dynamics, and relaxations with a learned potential, and not DFT (108 atoms): 109 s on one shared H100.", "relaxations with a learned potential, and not DFT, 2 runs (108 to 109 atoms): 1 to 4 s each on one shared H100.", "rev-vdW-DF2 relaxation of a slab in our DFT code, 9 runs (108 to 109 atoms): 69 to 247 s each on 16 vCPUs (AMD EPYC, Intel Xeon).", "rev-vdW-DF2 single point on a slab in our DFT code, with a search for lower electronic states, 3 runs (108 to 109 atoms): 40 to 350 s each on 16 vCPUs (AMD EPYC, Intel Xeon).", "a search for a fragment's poses with the learned potential PET-MAD (109 atoms): 143 s on 16 vCPUs (AMD EPYC).", "r²SCAN+rVV10 single point on a slab in our DFT code, with a search for lower electronic states, 2 runs (108 to 109 atoms): 116 to 325 s each on 16 vCPUs (AMD EPYC, Intel Xeon).", "optB88-vdW single point on a slab in our DFT code, with a search for lower electronic states, 2 runs (108 to 109 atoms): 65 to 86 s each on 16 vCPUs (AMD EPYC).", "RPBE single point on a slab in our DFT code, with a search for lower electronic states, 2 runs (108 to 109 atoms): 37 to 40 s each on 16 vCPUs (AMD EPYC).", "rev-vdW-DF2 force constants of an adsorbate by finite differences in our DFT code (109 atoms): 87 s on 16 vCPUs (AMD EPYC)."]}